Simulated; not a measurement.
{"step": "Ta(NH3)Br4* → Ta(HBr)(NH2)Br3*", "face": "ε-TaN(10-11)", "about": "Part of a network of reactions for the thermal atomic layer deposition of TaN on itself. The slab was cut from the crystal at rev-vdW-DF2's lattice (a = 5.210, c = 2.913 Å), and is 9.2 Å thick, with its lowest 58% of atoms held and N outermost. In rev-vdW-DF2 it had the lowest surface energy of 12 endings with the film's own formula, of 4 low-index faces that aren't polar, each in its smallest cell. In rev-vdW-DF2's tests of this slab with Cl, CO and an adatom, a finer k-mesh than the energies' moved an energy of adsorption by up to 0.02 eV (0.7%), a wider cell (where the site was the same) by 0.006 eV (0.3%), and more held layers by 0.03 eV (1.1%), where the percentages are of those energies' mean size. Vibrations are taken on a rigid slab, so by the reduced mass the stretch of a bond to one of its N, other than H's, can be a quarter or more too low. The film is taken to be this form of the crystal, though it may grow in another, or be amorphous.", "method": "Plane-wave PAW DFT in our DFT code. rev-vdW-DF2 made the structures and vibrations, from starts that learned potentials proposed, and r²SCAN+rVV10, optB88-vdW and RPBE are single points on those structures. optB88-vdW is close kin to rev-vdW-DF2, so their agreement shows little, and RPBE has no dispersion, so it binds large fragments too weakly. A star marks what is adsorbed. Each fragment is alone in its cell on a clean face, where a film that grows is crowded and rough. Energies are electronic, with no zero-point energy unless they say so. The slab is Ta48N48, with its lowest 56 atoms held, in a cell of 1.12 nm² by 27.5 Å, with a dipole correction. Its k-mesh is 2×2 shifted for structures and 3×3 shifted for energies, which are extrapolated from a Gaussian smearing of 0.2 eV. Each energy had a search for lower electronic states. rev-vdW-DF2's also tested for a magnet, and the other methods have spin only where it found one. Reactants and products are each at their lowest found, and apart, from runs that aren't among those timed here.", "search": "The learned potential PET-MAD began 36 scans and 80 guesses with the bonds half made, and refined the lowest.", "known_errors": ["Against 9 binding energies of H, O and small molecules on Ru, Rh and Ir, derived from measurements, the mean absolute error was 0.33 eV (29% of the mean size) in rev-vdW-DF2, 0.49 (43%) in r²SCAN+rVV10, 0.33 (29%) in optB88-vdW and 0.29 (25%) in RPBE. In rev-vdW-DF2, all of them were too strong. RPBE's error is mostly that of NH₃ and two alkanes, which it binds too weakly or not at all. In rev-vdW-DF2, 7 differences between them of over 0.2 eV (0.61 on average) were 25% off, and 100% had the right sign. So rev-vdW-DF2 missed our pass mark (0.2 eV and 25%, with differences under 50% off and 85% right in sign). Trends between faces are barely tested. No measured case had a halogen, a precursor or a large ligand, or was on Mo or a compound.", "In all 26 whole reactions that were checked against tabulated enthalpies (of metal halides, carbonyls and RuO₄), all four methods put the way from the gaseous precursor to the film too far uphill, by a mean 1.6 to 1.9 eV a molecule (47% to 57% of the mean size). Their spread doesn't show this error, and how it's shared among the steps is unknown.", "A random 162 steps were searched again on PET-MAD alone, about three times as hard and from another seed. In rev-vdW-DF2 its top was over 0.1 eV lower (about 14% of a typical barrier) in 24, and that much higher in 11. Only 10 of the lower ones were converged saddles that lead to the products, and those were at most 0.5 eV lower.", "As a test of the program alone, VASP made r²SCAN+rVV10 single points on the same structures for 1099 steps of smaller fragments without spin. Its barriers differed from our DFT code's by a mean 0.004 eV (0.6% of their mean size), and by at most 0.03."], "outcome": "Its barrier is unknown, which doesn't show that the step is slow. The search with the potential found no path from these reactants to these products.", "reaction_energy_eV": {"rev-vdW-DF2": 1.27, "r²SCAN+rVV10": 1.45, "optB88-vdW": 1.27, "RPBE": 1.17, "range": "0.28 eV, 22% of their mean size (0.18 eV without RPBE)", "signs": "agree"}, "run_times": ["a search for a fragment's poses with the learned potential PET-MAD (105 atoms): 700 s on 16 vCPUs (AMD EPYC).", "a search for a step's saddles with the learned potential PET-MAD (105 atoms): 3,491 s on 16 vCPUs (AMD EPYC)."]}